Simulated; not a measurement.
{"formula": "La3AlO", "space_group": "Cmcm", "property": "relaxed structure and formation energy", "method": {"name": "r²SCAN+rVV10", "program": "dft", "known_error": "On compounds with a large volume per atom in our tests, it missed measured formation enthalpies by 0.06 eV per atom and volumes by 1.7% on average. Its competing phases and elements may have used any of our builds. Put on one zero, their energies agreed within 0.13 meV per atom in nine of ten, but about one magnetic run in fifty ended in another state."}, "notes": ["A learned potential took the relaxation's first steps, and DFT finished it. No distortion of lower symmetry was looked for, except any that an order of spins or orbitals brings, so the crystal may be unstable against one.", "The states at the Fermi level are averaged over about 0.1 eV.", "A label such as La1 counts that element's sites, in the structure's order.", "The formation energy is relative to double hcp La, fcc Al and O₂ molecules."], "values": {"formation_energy_eV_per_atom": -1.39, "energy_above_hull_meV_per_atom": 96, "cohesive_energy_eV_per_atom": 5.25, "band_gap_eV": 0.0, "states_at_fermi_level_per_eV_per_atom": 0.58, "unenhanced_sommerfeld_coefficient_mJ_per_K2_per_mol_of_atoms": 1.36, "density_g_per_cm3": 5.98, "volume_Å3_per_atom": 25.51, "magnetic_order": "antiferromagnetic", "kind_of_order_is_decided_in_this_method": true, "net_moment_μB_per_formula_unit": 0.0, "dimensions_of_bonding": 3, "is_polar": false, "nearest_neighbours_Å": {"La–O": 2.58, "La–Al": 3.22}, "neighbours": {"La1": "2 O at 2.62 Å (154° apart), 3 Al (2 at 3.22 and 1 at 3.90 Å) and 10 La (4 at 3.62, 4 at 3.73 and 2 at 3.86 Å)", "La2": "2 O at 2.58 Å (97° apart), 3 Al (2 at 3.30 and 1 at 3.36 Å) and 9 La at 3.43 to 3.86 Å", "Al": "9 La (8 at 3.22 to 3.36 and 1 at 3.90 Å) and 2 Al at 3.86 Å", "O": "6 La (4 at 2.58 and 2 at 2.62 Å) [OLa₆ octahedron, angles 83 to 97°]"}, "lowest_mixture_of_other_formulas": [{"formula": "La3Al", "space_group": "P6_3/mmc", "share_of_atoms": 0.4, "formation_energy_eV_per_atom": -0.265, "structure_is_from": "the Materials Project"}, {"formula": "LaO", "space_group": "Fm-3m", "share_of_atoms": 0.4, "formation_energy_eV_per_atom": -3.13, "structure_is_from": "the Materials Project"}, {"formula": "LaAl", "space_group": "Cmcm", "share_of_atoms": 0.2, "formation_energy_eV_per_atom": -0.467, "structure_is_from": "the Materials Project"}], "energy_above_that_mixture_meV_per_atom": 62}, "structure": {"cell": {"a": 3.859, "b": 12.96, "c": 10.202}, "sites": [["La", "4c", 0, 0.0448, 0.25], ["La", "8f", 0, 0.3723, 0.0443], ["Al", "4c", 0, 0.7441, 0.25], ["O", "4a", 0, 0, 0]], "relaxed_in": "r²SCAN+rVV10", "before_relaxation": {"source": "a calculated one from the Alexandria database", "space_group": "Cmcm", "cell": {"a": 3.859, "b": 13.038, "c": 10.255}, "sites": [["La", "4c", 0, 0.0446, 0.25], ["La", "8f", 0, 0.3727, 0.0454], ["Al", "4c", 0, 0.7436, 0.25], ["O", "4a", 0, 0, 0]]}}, "notes_on_the_results": {"notes": ["The hull is built from a list of measured and predicted phases of these elements, in the same method. Most of those were relaxed by a learned potential and then loosely by DFT, which in a few left the potential's cell as it was. Unlike the crystal, the competing phases and elements weren't searched for opposed orders of spins that no one atom holds, which could lower some of them.", "The crystal lies 96 meV per atom above another structure of this formula, one from the Materials Project in space group Pm-3m. That structure has a formation energy of −1.486 eV per atom and 25.2 Å³ per atom, and is listed with 5 atoms in its primitive cell. On its own mesh of k-points, that structure's gap is zero in r²SCAN+rVV10.", "Each spin is spread over several atoms or lies between them. The spin density's absolute value adds up to 0.99 μB per formula unit, and the moments within atomic spheres, without their signs, to 0.22. The state that counts as parallel spins has a net moment of 0.52 μB per formula unit. DFT often gives a metal weak moments that the real one lacks, so this one's may not be real."]}, "run_times": {"relaxation_and_ground_state": ["The learned potential PET-MAD, first guess at the structure, which DFT may not use (10 atoms): 17 s on 4 vCPUs (AMD EPYC).", "r²SCAN+rVV10 single point, 2 runs (10 atoms): 12 s (144 k-points, light settings) and 27 s (48 k-points, spin-polarised) on 4 vCPUs (AMD EPYC).", "r²SCAN+rVV10 single point, 11 runs: from 8 s (10 atoms, 144 k-points, spin-polarised, light settings) to 56 s (20 atoms, 72 k-points, spin-polarised, light settings) on 16 vCPUs (AMD EPYC), summing to 4.8 min.", "r²SCAN+rVV10 relaxation, 3 runs (10 atoms): from 15 s (180 k-points, 4 steps) to 91 s (160 k-points, spin-polarised, 6 steps) on 16 vCPUs (AMD EPYC), summing to 2.1 min.", "r²SCAN+rVV10 single point, 18 runs (spin-polarised): from 31 s (20 atoms, 40 k-points, light settings) to 4.5 min (20 atoms, 216 k-points) on 4 vCPUs (Intel Xeon), summing to 36 min.", "r²SCAN+rVV10 single point, 4 runs (20 atoms, spin-polarised): from 1.9 min to 7.3 min (both of those: 270 k-points) on 16 vCPUs (Intel Xeon), summing to 15 min.", "r²SCAN+rVV10 relaxation (20 atoms, 84 k-points, spin-polarised, 5 steps): 81 s on 16 vCPUs (Intel Xeon).", "r²SCAN+rVV10 single point with band energies (20 atoms, 216 k-points, bands at 120 k-points, spin-polarised): 1.7 min on 16 vCPUs (Intel Xeon).", "Together these used 9.2 vCPU-hours."]}}